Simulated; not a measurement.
{"formula": "Rb2ThI4Br2", "space_group": "C2/m", "property": "Bader charges", "method": {"name": "r²SCAN+rVV10, with Bader's analysis of the density", "program": "our DFT code", "known_error": "In our tests on over 100 crystals, our DFT code's and VASP's mean charges of an element differed by 0.01 e in the median, and by about 0.3 e at most, in perchlorates, where our DFT code's match a calculation with all the electrons."}, "notes": ["A Bader charge is not an oxidation state: in a salt it's usually smaller, and in an alloy it also counts how the atoms share the space.", "Our own script averages the atoms' charges, and gives any maximum of the density on a bond between two like atoms of a non-metal or metalloid to those atoms.", "The values leave out spin–orbit coupling.", "The remaining notes are on the crystal's structure and ground state.", "The gap of a halide in r²SCAN+rVV10 is typically 25 to 35% too narrow, by our tests.", "With spin–orbit coupling a gap in r²SCAN+rVV10 is usually too narrow, so it needn't be nearer the real one than the gap without."], "values": {"mean_charges_e": {"Rb": 0.87, "Th": 2.3, "I": -0.66, "Br": -0.69}, "mean_basin_volumes_Å3": {"Rb": 32.0, "Th": 22.0, "I": 53.2, "Br": 42.0}}, "structure": {"cell": {"a": 13.784, "b": 8.373, "c": 8.479, "beta": 128.48}, "sites": [["Rb", "4i", 0.2487, 0, 0.7714], ["Th", "2a", 0, 0, 0], ["I", "8j", 0.0408, 0.2571, 0.2947], ["Br", "4i", 0.2541, 0, 0.184]], "relaxed_in": "r²SCAN+rVV10", "starting_structure": "a calculated one from the Alexandria database"}, "ground_state": {"method": "r²SCAN+rVV10", "program": "our DFT code", "energy_above_hull_meV_per_atom": 15, "magnetic_order": "none"}, "run_times": {"this_property": ["Our DFT code, r²SCAN+rVV10 single point with Bader charges (9 atoms, 5×5×5 k-mesh): 19 s on 16 vCPUs (Intel Xeon)."]}}